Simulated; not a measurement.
{"formula": "PbAc2CoO6", "space_group": "P2_1/c", "property": "altermagnetism and spin splitting", "method": {"name": "r²SCAN+U (U = 2.3 eV on Co)", "program": "dft", "known_error": "Its classing of a given order agreed with a second analysis for all 137 antiferromagnets in our tests, so it is as sure as the calculated order and structure."}, "notes": ["The values leave out spin–orbit coupling.", "The remaining notes are on the crystal's structure and ground state.", "In our tests on oxides, the gap in r²SCAN with a U missed measured ones by 0.5 eV on average, and was about as often too wide as too narrow.", "r²SCAN+U can choose the wrong magnetic order, or give one to a crystal that really has none."], "values": {"is_altermagnet": false, "largest_spin_moment_within_a_sphere_μB": 2.6, "best_other_order_less_best_altermagnet_meV_per_magnetic_atom": -1.4}, "structure": {"cell": {"a": 5.845, "b": 5.973, "c": 10.114, "beta": 125.1}, "sites": [["Pb", "2a", 0, 0, 0], ["Co", "2d", 0.5, 0, 0.5], ["Ac", "4e", 0.2613, 0.0471, 0.7502], ["O", "4e", 0.1649, 0.0278, 0.2546], ["O", "4e", 0.2566, 0.7039, 0.048], ["O", "4e", 0.3444, 0.2096, 0.0478]], "relaxed_in": "r²SCAN+U (U = 2.3 eV on Co)", "starting_structure": "a calculated one from the Alexandria database"}, "ground_state": {"method": "r²SCAN+U", "program": "dft", "energy_above_hull_meV_per_atom": 38, "magnetic_order": "antiferromagnetic"}, "notes_on_the_results": {"notes": ["In the calculated order, spins are opposed in all of the Co–Co pairs at 5.84 Å and in half at 5.88 Å. The real crystal's pattern can be another.", "It isn't an altermagnet, since a translation takes one spin's atoms to the other's, which makes the two spins' bands the same at every k-point. Of the orders that were searched, the best altermagnet lies 1.4 meV per Co higher. That compares the best order of each sort on the structure and k-points of the search's rougher runs, and so leaves out what each gains by relaxing. The two oppose about the same shares of the near pairs of spins, so a list of orders by those shares may show them as one."]}}